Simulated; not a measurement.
{"formula": "Sr2Si5N8", "space_group": "Pmn2_1", "property": "relaxed structure and ground state", "method": {"name": "revPBE", "program": "dft", "in_general": "The crystal is relaxed with density functional theory in a plane-wave PAW code, using revPBE, a GGA functional, with spin. DFT starts from a learned potential's guess (PET-MAD or PET-OMat) where that lies near the starting structure, and from the starting structure too where the guess goes far. A few collinear magnetic orders are tried wherever a moment survives, and the relaxation keeps the starting symmetry unless such an order lowers it. All this is at 0 K, for perfectly ordered crystals, without zero-point energy, spin–orbit coupling, a Hubbard U or long-range dispersion forces."}, "structure": {"cell": {"a": 5.78, "b": 6.913, "c": 9.453}, "sites": [["Sr", "2a", 0, 0.1148, 0], ["Sr", "2a", 0, 0.125, 0.3686], ["Si", "2a", 0, 0.5803, 0.9071], ["Si", "2a", 0, 0.5981, 0.4664], ["Si", "2a", 0, 0.9449, 0.6907], ["Si", "4b", 0.2485, 0.6681, 0.1853], ["N", "2a", 0, 0.4133, 0.5948], ["N", "2a", 0, 0.5759, 0.0965], ["N", "2a", 0, 0.8096, 0.8463], ["N", "2a", 0, 0.8254, 0.53], ["N", "4b", 0.2475, 0.0862, 0.6965], ["N", "4b", 0.2495, 0.5564, 0.3573]], "relaxed_in": "revPBE", "starting_structure": "a calculated one from the Materials Project", "before_relaxation": {"space_group": "Pmn2_1", "cell": {"a": 5.708, "b": 6.839, "c": 9.331}, "sites": [["Sr", "2a", 0, 0.1175, 0], ["Sr", "2a", 0, 0.1288, 0.3683], ["Si", "2a", 0, 0.5801, 0.907], ["Si", "2a", 0, 0.5981, 0.4662], ["Si", "2a", 0, 0.9453, 0.6907], ["Si", "4b", 0.2483, 0.6672, 0.1852], ["N", "2a", 0, 0.4141, 0.5949], ["N", "2a", 0, 0.5747, 0.0964], ["N", "2a", 0, 0.8091, 0.8459], ["N", "2a", 0, 0.8251, 0.5301], ["N", "4b", 0.247, 0.0873, 0.6963], ["N", "4b", 0.2494, 0.5559, 0.3571]]}}, "values": {"volume_Å3_per_atom": 12.59, "density_g_per_cm3": 3.76, "formation_energy_eV_per_atom": -1.012, "band_gap_eV": 3.28, "least_direct_gap_eV": 3.31, "magnetic_order": "none"}, "notes_on_the_results": {"notes": ["Relaxed Sr₂Si₅N₈: space group Pmn2_1, 30 atoms in the primitive cell, 12.59 Å³ per atom, 3.76 g/cm³", "Neighbours: Sr1 has 10 N at 2.56 to 3.32 Å and 1 Si at 3.15 Å [1 more N at 3.84 Å]. Sr2 has 8 N (6 at 2.57 to 2.93 and 2 at 3.31 Å) and 4 Si (1 at 3.29, 2 at 3.38 and 1 at 3.40 Å) [2 more N at 3.42 Å]. Si1, Si2 and Si4 have 4 N at 1.68 to 1.80 Å [SiN₄ tetrahedron, angles 105 to 116°]. Si3 has 4 N (3 at 1.73 and 1 at 1.74 Å) [SiN₄ tetrahedron, angles 106 to 119°]. N1 has 3 Si (1 at 1.76 and 2 at 1.78 Å) and 1 Sr at 2.92 Å. N2 has 3 Si (2 at 1.78 and 1 at 1.79 Å) and 1 Sr at 3.32 Å. N3 and N4 have 2 Si at 1.68 to 1.74 Å (139 to 142° apart) and 3 Sr (1 at 2.56 to 2.57 and 2 at 2.93 Å). N5 has 2 Si at 1.70 and 1.73 Å (125° apart) and 3 Sr (1 at 2.63, 1 at 2.74 and 1 at 3.21 Å). N6 has 3 Si (1 at 1.79 and 2 at 1.80 Å) and 2 Sr at 3.01 and 3.31 Å. The shortest Si–Si distance is 2.87 Å and Sr–Sr 3.48 Å.", "Formation energy: −1.012 eV per atom, from fcc Sr (space group Fm-3m, ferromagnetic in revPBE, unlike the real metal), Si (space group Fd-3m) and N₂ molecules.", "Magnetism: no moments survive from a start with parallel spins.", "Band gap (revPBE): 3.28 eV, indirect, from a point near k = (0, 0.14, 0) to Γ. At their nearest, the two edges' k-points lie 0.13 Å⁻¹ apart. The least direct gap is 3.31 eV, at Γ. Here k is in the reciprocal axes of the conventional cell."]}, "run_times": {"this_calculation": ["revPBE single point, 2 runs (30 atoms): 39 s (96 k-points) and 52 s (36 k-points, spin-polarised) on 4 vCPUs (AMD EPYC).", "revPBE relaxation (30 atoms, 36 k-points, 8 steps): 11 s on 16 vCPUs (AMD EPYC).", "revPBE single point with band energies (30 atoms, 24 k-points, bands at 53 k-points): 41 s on 16 vCPUs (Intel Xeon).", "revPBE single point with band energies, 3 runs (30 atoms, 24 k-points): from 11 s (bands at 6 k-points) to 16 s (bands at 21 k-points) on 4 vCPUs (AMD EPYC), summing to 40 s.", "Together these used 23 vCPU-minutes."]}}